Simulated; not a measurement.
{"formula": "CaFeRuAs2", "space_group": "I-4m2", "property": "Mössbauer parameters", "of": {"nucleus": "99Ru"}, "method": {"name": "r²SCAN", "program": "dft", "known_error": "In our tests its isomer shifts missed 11 measured ones by 0.06 mm/s on average, of a range of 1.9."}, "notes": ["The parameters are for atoms at rest. Velocities are for the γ ray of 89.4 keV. The coupling is eQVzz, for the excited level's tabulated quadrupole moment Q of +231 mb (Stone, IAEA, INDC(NDS)-0833, 2021).", "The hyperfine field rests on the calculated magnetic order, leaves out its orbital and dipolar parts, which can be as large, and isn't given as a value. In our tests on two oxides, with parallel spins, it was 0.9 and 2.9 times the measured one.", "The isomer shift is against Ru metal, from the density at the nucleus by a straight line that is fitted to the measured shifts of 11 sites. Four of those are complex ions, which we calculated in salts of our own choice. We haven't compared this nucleus's calculated couplings with measured ones.", "The gradients are those of the magnetic state, whose order, uneven filling of the orbitals or slight distortion can give a site a gradient or an asymmetry that the structure's symmetry forbids.", "The remaining notes are on the crystal's structure and ground state.", "r²SCAN puts the magnetic metals Cr, Fe and Co too low in energy beside many of their compounds, so one that has been made can seem unstable, most of all where that element is among its competing phases.", "r²SCAN can give a metal moments that are too large, or that the real one lacks, and can choose the wrong order."], "caution": "The crystal's structure or ground state is in some doubt; see the notes after the results.", "values": {"sites": {"Ru": {"isomer_shift_mm_per_s": -0.49, "quadrupole_coupling_mm_per_s": 0.26, "Vzz_1e21_V_per_m2": 3.31, "asymmetry": 0.11, "Vzz_axis": "along c", "contact_hyperfine_field_T": null}}}, "structure": {"cell": {"a": 3.952, "c": 11.835}, "sites": [["Ca", "2a", 0, 0, 0], ["Fe", "2c", 0, 0.5, 0.25], ["Ru", "2d", 0, 0.5, 0.75], ["As", "4e", 0, 0, 0.3685]], "relaxed_in": "r²SCAN", "starting_structure": "a calculated one from the Open Quantum Materials Database"}, "ground_state": {"method": "r²SCAN", "program": "dft", "energy_above_hull_meV_per_atom": 87, "magnetic_order": "antiferromagnetic"}, "notes_on_the_results": {"notes": ["At Ru the calculation gives a contact hyperfine field of size 1.9 T.", "By Löwdin's projections, Ru's d orbitals hold 7.55 electrons, and dxy + dx²−y² − (dxz + dyz)/2 − dz² is −0.05, with z along the axis of Vzz. These counts move charge from anions to cations, so they compare only between sites with like neighbours, and to about 0.03 electron. A positive imbalance makes Vzz more positive, but uneven p orbitals, which aren't counted, often outweigh it.", "The remaining notes are on the crystal's structure and ground state.", "In its magnetic order, a distortion strains the crystal by up to 0.3%, which is averaged out in the structure that is given."]}, "run_times": {"this_property": ["r²SCAN single point with electric field gradients, 2 runs (10 atoms, spin-polarised): 2.1 min (1,024 k-points) and 4.8 min (2,200 k-points) on 16 vCPUs.", "r²SCAN single point (10 atoms, 504 k-points, spin-polarised): 76 s on 16 vCPUs (AMD EPYC).", "Together these used 2.2 vCPU-hours."]}}